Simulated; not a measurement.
{"material": "amorphous Sc₀.₇Sn₀.₃O₁.₄₁N₀.₁₆ on 4H-SiC", "family": "amorphous insulators on GaN and silicon carbide", "design": {"channel": "4H-SiC", "host": "Sc", "guest": "Sn", "share": 0.3, "nitrogen": 0.1}, "what": "one cell of amorphous Sc₀.₇Sn₀.₃O₁.₄₁N₀.₁₆", "formula": "Sc28Sn12N6O57", "method": "Quenched from the melt with the learned potential PET-MAD, which also gave the vibrations, and relaxed with its cell in r²SCAN (our DFT code). The gap with vibrations is from one snapshot, so its difference from the gap at rest is noisy. A gap is at Γ. It passes over one filled level for every 20 anions, and up to as many empty ones that are spread over fewer than ten atoms. The optical permittivity is from r²SCAN in VASP.", "check_against_measurements": {"summary": "Barriers for holes were compared with 18 photoemission values from three groups, mostly of simple oxides on GaN. A change of insulator within one group's values was 0.63 eV off, against 1.03 eV for predicting no change, but among the metal oxides alone it was hardly better than predicting no change. Barriers for electrons failed the same check (1.6 eV off, no better than no change), and oxynitrides, the interface's own dipole and the other properties are unchecked.", "properties": {"barrier for holes": {"bar": "missed, with an error in a change of 0.63 eV, where 0.5 was allowed and predicting no change gives 1.03", "least_change_taken_as_resolved": "0.65 eV"}}, "failed": {"barrier for electrons": "an error in a change of 1.63 eV, against a bar of 0.50 and 1.60 for predicting no change"}}, "known_limit": "Against 12 measured cases on GaN and SiC, ten of this method's conduction edges were within about 0.8 eV, as often high as low. MgO's was about 3 eV too low, and that of an oxide of Al and Ti 1.5 eV too high. So a change in the barrier for electrons between insulators was no better than predicting none.", "caveats": ["By our own rule, a cell is partly crystallised if its cations' strongest Bragg peak is over half a perfect crystal's. Glassy ones have 0.15 to 0.4 of it, and some lie between.", "The hybrid's gaps of these glasses can miss those of real films by about 2 eV either way. Silica's is 9.9 eV against a measured 8.9 (Afanas'ev and Stesmans, 2000), and MgO's barriers on GaN are 2.3 eV for holes and 0.1 for electrons, against a measured 1.2 and 2.8 (Supardan and colleagues, 2019)."], "quench_ps": 13.8, "partly_crystallised": false, "gap_ev": {"r2scan": 2.833, "hse06": 3.732, "dielectric_dependent_pbe0": 4.338, "dielectric_dependent_pbe0_with_vibrations": 4.239}, "cations": {"Sc": {"anions_around": 5.821, "median_bond_angstrom": 2.115}, "Sn": {"anions_around": 5.083, "median_bond_angstrom": 2.034}}, "largest_force_left_ev_angstrom": 0.038, "structure_from_learned_potential": {"lattice_angstrom": [[11.081, 0.0, 0.0], [0.0, 11.081, 0.0], [0.0, 0.0, 11.081]], "sites_fractional": [["O", 0.8868, 0.1084, 0.67], ["O", 0.7186, 0.5565, 0.52], ["O", 0.0817, 0.3309, 0.8499], ["Sn", 0.618, 0.9907, 0.9619], ["O", 0.641, 0.1349, 0.348], ["O", 0.8493, 0.0376, 0.1758], ["Sc", 0.5559, 0.2327, 0.5023], ["O", 0.1965, 0.4791, 0.4691], ["O", 0.0242, 0.0615, 0.921], ["Sc", 0.6246, 0.775, 0.7176], ["O", 0.55, 0.6428, 0.0123], ["O", 0.554, 0.0614, 0.596], ["Sn", 0.902, 0.936, 0.6011], ["Sc", 0.0574, 0.3946, 0.0377], ["O", 0.1359, 0.6795, 0.1783], ["Sc", 0.7014, 0.0953, 0.7165], ["O", 0.5445, 0.4811, 0.6839], ["Sc", 0.8915, 0.2605, 0.5652], ["O", 0.3047, 0.9553, 0.8258], ["Sc", 0.9629, 0.6246, 0.1907], ["Sc", 0.0552, 0.3947, 0.3832], ["Sn", 0.1303, 0.9275, 0.8662], ["Sn", 0.6709, 0.7294, 0.1286], ["N", 0.2471, 0.7237, 0.5511], ["O", 0.0287, 0.6009, 0.3673], ["Sc", 0.2351, 0.2106, 0.5884], ["O", 0.2973, 0.1916, 0.7608], ["O", 0.7195, 0.6269, 0.7871], ["Sn", 0.2934, 0.8897, 0.4705], ["O", 0.8158, 0.6982, 0.3165], ["Sc", 0.9296, 0.2063, 0.8541], ["O", 0.9783, 0.8135, 0.9061], ["Sc", 0.3466, 0.4024, 0.4056], ["O", 0.1984, 0.8667, 0.0273], ["Sn", 0.2644, 0.3419, 0.8535], ["N", 0.7323, 0.3272, 0.2073], ["O", 0.9394, 0.7591, 0.5623], ["Sc", 0.0956, 0.0935, 0.376], ["Sc", 0.1542, 0.6867, 0.9968], ["O", 0.6725, 0.4002, 0.9133], ["Sc", 0.5776, 0.6244, 0.4277], ["Sc", 0.6171, 0.937, 0.4625], ["Sc", 0.8907, 0.9465, 0.0137], ["Sn", 0.1031, 0.7313, 0.6658], ["O", 0.5295, 0.3647, 0.3747], ["Sc", 0.1296, 0.8738, 0.2029], ["N", 0.7319, 0.8477, 0.9971], ["O", 0.3227, 0.6311, 0.003], ["Sn", 0.4308, 0.5577, 0.1287], ["Sc", 0.0435, 0.4346, 0.6954], ["Sc", 0.2538, 0.2081, 0.1841], ["Sc", 0.8783, 0.6647, 0.8937], ["O", 0.653, 0.8809, 0.2606], ["O", 0.7454, 0.9122, 0.6896], ["O", 0.1635, 0.0608, 0.2089], ["O", 0.2604, 0.8108, 0.3142], ["O", 0.3893, 0.2823, 0.5408], ["O", 0.4732, 0.9073, 0.0562], ["O", 0.9312, 0.4504, 0.525], ["O", 0.2364, 0.4721, 0.7266], ["O", 0.5506, 0.1397, 0.8337], ["N", 0.2218, 0.0475, 0.5143], ["O", 0.5547, 0.6386, 0.2445], ["O", 0.5324, 0.9066, 0.8155], ["O", 0.4303, 0.3977, 0.8835], ["O", 0.457, 0.6861, 0.7726], ["Sc", 0.5491, 0.5439, 0.8553], ["O", 0.0608, 0.9114, 0.6897], ["O", 0.2001, 0.7492, 0.8221], ["Sn", 0.8797, 0.6172, 0.4676], ["Sn", 0.778, 0.4242, 0.0634], ["O", 0.801, 0.9668, 0.4551], ["O", 0.3146, 0.5125, 0.2554], ["O", 0.4509, 0.9407, 0.3893], ["O", 0.422, 0.5643, 0.4754], ["O", 0.876, 0.3531, 0.7382], ["O", 0.4148, 0.1578, 0.2379], ["O", 0.4931, 0.3844, 0.1059], ["O", 0.0199, 0.5635, 0.9866], ["O", 0.9936, 0.6069, 0.7377], ["O", 0.1992, 0.2731, 0.3426], ["Sc", 0.2106, 0.6346, 0.357], ["Sc", 0.3872, 0.8049, 0.9092], ["O", 0.5834, 0.1337, 0.0782], ["O", 0.0245, 0.928, 0.3604], ["O", 0.0036, 0.4335, 0.2047], ["N", 0.9458, 0.2159, 0.391], ["Sc", 0.422, 0.0547, 0.7389], ["O", 0.9027, 0.3066, 0.0049], ["Sc", 0.547, 0.2801, 0.9512], ["Sc", 0.8566, 0.8874, 0.2931], ["Sn", 0.5609, 0.2666, 0.2276], ["Sc", 0.3658, 0.5789, 0.6443], ["N", 0.8037, 0.6041, 0.0716], ["O", 0.7002, 0.2676, 0.6044], ["O", 0.2276, 0.3154, 0.0355], ["O", 0.9529, 0.8254, 0.1481], ["Sc", 0.5006, 0.9873, 0.2181], ["O", 0.775, 0.0833, 0.8912], ["O", 0.5872, 0.7742, 0.5371], ["Sn", 0.8161, 0.1805, 0.2741], ["Sc", 0.7181, 0.4534, 0.6735], ["O", 0.0735, 0.2824, 0.5915]]}, "structure_after_r2scan": {"lattice_angstrom": [[11.323, 0.028, -0.07], [0.028, 10.746, 0.063], [-0.07, 0.063, 11.114]], "sites_fractional": [["O", 0.8802, 0.1071, 0.6737], ["O", 0.7278, 0.5492, 0.5211], ["O", 0.0805, 0.3293, 0.8516], ["Sn", 0.6172, 0.9891, 0.9627], ["O", 0.6455, 0.1423, 0.3542], ["O", 0.8509, 0.0421, 0.1764], ["Sc", 0.5592, 0.2329, 0.5061], ["O", 0.2007, 0.4752, 0.4683], ["O", 0.0227, 0.0654, 0.9205], ["Sc", 0.6196, 0.7701, 0.7115], ["O", 0.5506, 0.6438, 0.012], ["O", 0.5562, 0.0573, 0.5959], ["Sn", 0.8962, 0.932, 0.6061], ["Sc", 0.0543, 0.3878, 0.0369], ["O", 0.1368, 0.6773, 0.1783], ["Sc", 0.6976, 0.0934, 0.7177], ["O", 0.544, 0.4864, 0.6774], ["Sc", 0.8909, 0.2619, 0.5653], ["O", 0.304, 0.958, 0.828], ["Sc", 0.9652, 0.6226, 0.1862], ["Sc", 0.0575, 0.3936, 0.3829], ["Sn", 0.1293, 0.9315, 0.8645], ["Sn", 0.6745, 0.7253, 0.1311], ["N", 0.2455, 0.7233, 0.5519], ["O", 0.0288, 0.6012, 0.3643], ["Sc", 0.2356, 0.2184, 0.584], ["O", 0.2991, 0.1952, 0.7568], ["O", 0.7166, 0.6252, 0.789], ["Sn", 0.3004, 0.8898, 0.4683], ["O", 0.8173, 0.6948, 0.3088], ["Sc", 0.924, 0.206, 0.8502], ["O", 0.975, 0.817, 0.9048], ["Sc", 0.3497, 0.4017, 0.4041], ["O", 0.1905, 0.8714, 0.0274], ["Sn", 0.2597, 0.3417, 0.8554], ["N", 0.7322, 0.3323, 0.2065], ["O", 0.9438, 0.7579, 0.5565], ["Sc", 0.0982, 0.0926, 0.3798], ["Sc", 0.1552, 0.6862, 0.998], ["O", 0.6654, 0.3944, 0.9078], ["Sc", 0.576, 0.5962, 0.4294], ["Sc", 0.6182, 0.9298, 0.454], ["Sc", 0.8898, 0.9487, 0.0136], ["Sn", 0.1052, 0.7327, 0.664], ["O", 0.538, 0.3827, 0.3802], ["Sc", 0.1282, 0.876, 0.2019], ["N", 0.733, 0.8504, 0.0046], ["O", 0.3248, 0.6384, 0.0049], ["Sn", 0.4328, 0.5633, 0.1297], ["Sc", 0.0431, 0.4343, 0.6959], ["Sc", 0.2575, 0.2144, 0.1917], ["Sc", 0.8799, 0.6658, 0.891], ["O", 0.651, 0.8857, 0.2612], ["O", 0.7457, 0.9035, 0.6942], ["O", 0.1679, 0.0645, 0.2132], ["O", 0.2614, 0.8128, 0.3126], ["O", 0.3948, 0.2803, 0.5387], ["O", 0.4726, 0.9065, 0.0545], ["O", 0.9423, 0.4509, 0.5239], ["O", 0.2322, 0.4717, 0.7241], ["O", 0.5478, 0.1388, 0.834], ["N", 0.2265, 0.0475, 0.5179], ["O", 0.5576, 0.6354, 0.2469], ["O", 0.5331, 0.9037, 0.8158], ["O", 0.4239, 0.3989, 0.883], ["O", 0.4503, 0.6857, 0.7711], ["Sc", 0.5431, 0.5431, 0.8544], ["O", 0.0565, 0.9148, 0.6896], ["O", 0.1959, 0.7506, 0.8229], ["Sn", 0.8808, 0.6157, 0.4622], ["Sn", 0.7728, 0.4207, 0.0549], ["O", 0.8015, 0.9618, 0.4559], ["O", 0.3173, 0.509, 0.2507], ["O", 0.4526, 0.9425, 0.387], ["O", 0.4128, 0.5709, 0.4705], ["O", 0.8769, 0.3586, 0.737], ["O", 0.4189, 0.1707, 0.2472], ["O", 0.4965, 0.3886, 0.1056], ["O", 0.0193, 0.5643, 0.9902], ["O", 0.9943, 0.6103, 0.7401], ["O", 0.2, 0.2696, 0.3515], ["Sc", 0.2108, 0.6336, 0.3545], ["Sc", 0.3878, 0.8051, 0.9089], ["O", 0.5783, 0.1329, 0.0828], ["O", 0.0257, 0.9268, 0.3553], ["O", 0.0105, 0.4252, 0.2048], ["N", 0.9478, 0.215, 0.3936], ["Sc", 0.4209, 0.0548, 0.7358], ["O", 0.8992, 0.3057, 0.0018], ["Sc", 0.5384, 0.2769, 0.9539], ["Sc", 0.8604, 0.8889, 0.292], ["Sn", 0.5652, 0.276, 0.234], ["Sc", 0.3629, 0.5782, 0.6411], ["N", 0.8051, 0.6021, 0.0678], ["O", 0.7008, 0.2665, 0.6094], ["O", 0.2275, 0.3159, 0.0362], ["O", 0.954, 0.8245, 0.1472], ["Sc", 0.5005, 0.9888, 0.2142], ["O", 0.7712, 0.0857, 0.8917], ["O", 0.5895, 0.7637, 0.5315], ["Sn", 0.8167, 0.1844, 0.2788], ["Sc", 0.7166, 0.4547, 0.6818], ["O", 0.0699, 0.2731, 0.5975]]}, "run_times": ["r²SCAN and HSE06 on the channel's crystal in our DFT code (8 atoms): 8 s on 16 vCPUs (Intel Xeon).", "melt, quench and vibrations of the glass with PET-MAD, 6 runs (103 atoms): 1,236 to 3,499 s each on 4 vCPUs (AMD EPYC, Intel Xeon).", "r²SCAN relaxation of the glass in our DFT code, 6 runs (103 atoms): 141 to 902 s each on 16 vCPUs (AMD EPYC, Intel Xeon).", "levels of the glass in our DFT code, once with HSE06 and twice with dielectric-dependent PBE0, 6 runs (103 atoms): 292 to 436 s each on 16 vCPUs (AMD EPYC, Intel Xeon).", "melt and quench of the insulator on the channel with PET-MAD, 10 runs (282 atoms): 627 to 1,756 s each on 16 vCPUs (AMD EPYC, Intel Xeon).", "r²SCAN relaxation of the stack in our DFT code, 10 runs (378 atoms): 226 to 593 s each on 16 vCPUs (AMD EPYC, Intel Xeon)."]}